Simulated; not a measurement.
{"material": "a (100) superlattice of rutile TiO₂ and SnO₂, with 2 and 1 planes of cations in turn, stress-free", "wanted": "its permittivity, soft modes and gap, as a capacitor's dielectric", "series": ["a (hkl) superlattice of rutile TiO₂ and SnO₂, with 2 and 1 planes of cations in turn, stress-free: the layers' plane changes", "a (100) superlattice of rutile TiO₂ and SnO₂, stress-free: the number of planes of each changes", "a (100) superlattice of rutile TiO₂ and another oxide, with 2 and 1 planes of cations in turn, stress-free: that oxide changes"], "method": "Plane-wave PAW DFT in VASP 6.6.1 (a patched build, r10), at 0 K and without spin, in a neutral periodic cell, Ti₈Sn₄O₂₄. It has a cutoff of 600 eV, mostly the GW potentials, a correction for Pulay stress, and 18 k-points, moved a quarter of a step off Γ. The learned potential PET-MAD searched for distortions from 34 shaken starts, and PBEsol relaxed its lowest 3 minima and went on from the lowest. Each functional relaxed the atoms and the lattice itself, and went on downhill wherever a vibration at Γ was unstable, alone or with a strain, whose stiffness was taken from the learned potential. So only distortions with this cell's period were tried. Force constants are by central differences: along all 105 directions in PBEsol, and along the soft and polar ones (20 in r²SCAN+rVV10 and 27 in the LDA) in the others, with PBEsol's between the rest. Optical permittivities and Born charges are by perturbation theory, which VASP doesn't have for meta-GGAs. So each permittivity that is labelled r²SCAN+rVV10 has that functional's structure and forces, but PBEsol's optical part and Born charges on that structure. For fields of 1 MV/cm, the atoms are relaxed at fixed strain under the field's forces on their zero-field Born charges, with the symmetry that the field leaves. Gaps are on a finer mesh through Γ. A hybrid's is for the r²SCAN+rVV10 structure, as PBEsol's gap there plus the hybrid's change from it on a coarse mesh. The dielectric-dependent hybrid is PBE0 with its share of exact exchange set to 1 over PBEsol's mean optical permittivity there.", "definitions": "Permittivities are relative and at fixed strain, for one domain with classical ions at 0 K, and have no part from moving walls, hopping defects or carriers. a, b and c are the conventional axes of the ideal rutile structure, as this cell deforms them. Where it shears them, values along a, b and c are along the three perpendicular directions that lie nearest to them. A mean is a third of the trace. A numerical range is for every force constant being 0.1 eV/Å² stiffer or softer, and a permittivity is given as over a value where a direction that carries a dipole is too flat to resolve. The permittivity between two fields is the change in electric displacement over the change in field, each applied to the relaxed cell. An axis's soft mode is the lowest transverse vibration that gives at least a tenth of the ions' permittivity along it, or else the one that gives most. Where several give about a tenth, a slight change in the forces can change which that is. A negative frequency is an imaginary one. A polar distortion is one that allows a polarisation which the ions on their ideal sites wouldn't, and may be only a dopant's off-centring. Shifts are from the nearest ideal sites, less the anions' mean shift. Their polarisation has no part from the electrons, and includes that of the atoms that move around a dopant or vacancy, which isn't ferroelectricity. Space groups hold within 0.012 Å, and coordinations are Hoppe's effective ones. A cell's framework is the bonds of the cations on Ti's sites, up to 1.3 times each one's mean length. The cell counts as its phase while it keeps most of the ideal framework's bonds, gains few others, and keeps roughly its shape, so it may be tilted, distorted, or rebuilt around a dopant.", "known_errors": ["Against measurements, where the first method is judged by marks that were set beforehand. In these checks alone, a cell with any polar distortion counts as having a 1/ε of 0, since none of the measured crystals is ferroelectric.", "1/ε of rutile, anatase, SnO₂ and GeO₂ at room temperature, in r²SCAN+rVV10, PBEsol and the LDA: 7 values are off by a mean 27%, 31% and 21%, or with signs −23%, −31% and −19% (mark 20%). That misses.", "1/ε of rutile, titanates and BaZrO₃ under 50 K, in r²SCAN+rVV10, PBEsol and the LDA: 6 values are off by a mean 32%, 49% and 31%, or with signs −27%, −49% and −2.7% (mark 20%). That misses.", "1/ε between undoped oxides or their axes, in r²SCAN+rVV10, PBEsol and the LDA: 20 changes are off by 23%, 24% and 26% of their mean size (mark 50%); the sign is right in 20, 20 and 20 of 20 (mark 80%). That passes. Scored again afterwards, with each polar cell's own permittivity: 20 changes are off by 24%, 26% and 26% of their mean size; the sign is right in 20, 19 and 20 of 20.", "SrTiO₃'s permittivity between ±1 MV/cm at room temperature, from a fit that is probably extrapolated, and which of two directions in rutile a field lowers more, in r²SCAN+rVV10, PBEsol and the LDA: 1 value is off by 39%, 54% and 17%, or with signs 39%, 54% and 17% (mark 30%); the sign is right in 1, 1 and 1 of 1 (mark 100%). That misses.", "Undoped oxides' soft modes at room temperature, in r²SCAN+rVV10, PBEsol and the LDA: 11 values are off by a mean 17%, 27% and 15%, or with signs −14%, −27% and −9% (mark 15%). That misses.", "Undoped oxides' lattice constants at room temperature, in r²SCAN+rVV10, PBEsol and the LDA: 12 values are off by a mean 0.2%, 0.3% and 1.2%, or with signs −0.2%, −0.3% and −1.2% (mark 0.5%). That passes.", "Undoped oxides' optical permittivity, which for the first method is PBEsol's on its structure, in r²SCAN+rVV10, PBEsol and the LDA: 7 values are off by a mean 15%, 16% and 15%, or with signs 15%, 16% and 15% (mark 10%). That misses.", "Undoped oxides' gaps, mostly optical ones, in HSE06, the dielectric-dependent hybrid, r²SCAN+rVV10, PBEsol and the LDA: 18 values are off by a mean 8%, 6%, 29%, 42% and 40%, or with signs −2.6%, 3.0%, −29%, −42% and −40% (mark 10%); 11 changes are off by 38%, 20%, 38%, 48% and 43% of their mean size (mark 50%); the sign is right in 10, 11, 10, 9 and 10 of 11 (mark 80%). That passes.", "No superlattice has a check against measurements.", "Undoped rutile TiO₂ is much too soft here. Its permittivity in r²SCAN+rVV10 is about 270 along a and 440 along c, against a measured 90 and 167 at room temperature, and 115 and 251 at 4 K (Samara and Peercy). So it probably turns polar too readily with strain or dopants. In PBEsol even the stress-free crystal distorts, by its vibration at (½, ½, ¼), which the real one doesn't.", "A ferroelectric cell's permittivity is that of one frozen domain. So a dopant or strain that makes it more polar can lower it here, and yet raise it at room temperature, by bringing the Curie point nearer. No such permittivity has a check against measurements.", "A finer k-mesh moved a soft mode's force constant by up to 0.1 eV/Å² in rutile, anatase and SrTiO₃, which is about 3% of a permittivity of 100, and 30% of one of 1,000. Equivalent axes can differ by as much. Four cases were repeated whole on finer meshes, which moved their gaps by under 1%.", "In the first 63 repeats in Quantum ESPRESSO, with other potentials, PBEsol's 1/ε differed by a median 3%. Soft crystals differed more: KTaO₃'s permittivity was about 330 here and 2,500 there, and BaO's 109 and 75.", "The learned potential slightly favours polar forms. Of the first 135 cells that were searched again from another seed, two ended lower, by 1 and 4 meV per formula unit. "], "doubts": ["Some of these results are doubtful; see the notes after them."], "static_permittivity_normal_to_the_layers": {"r²SCAN+rVV10": 30.6, "PBEsol": 31.2, "LDA": 31.4}, "static_permittivity_along_a_b_c": {"r²SCAN+rVV10": [30.6, 40.9, 197], "PBEsol": [31.2, 41.2, 86.6], "LDA": [31.4, 42.2, 530]}, "mean_static_permittivity": {"r²SCAN+rVV10": 89.5, "PBEsol": 53.0, "LDA": 202}, "optical_permittivity_along_a_b_c": {"PBEsol on the r²SCAN+rVV10 structure": [5.88, 6.03, 7.06], "PBEsol": [5.8, 5.95, 6.81], "LDA": [5.88, 6.04, 7.17]}, "normal to the layers": {"static_permittivity's_numerical_range": {"r²SCAN+rVV10": [30.3, 30.9], "PBEsol": [30.8, 31.5], "LDA": [31.0, 31.7]}, "permittivity_between_fields_of_±1_MV_per_cm": {"r²SCAN+rVV10": 30.5, "PBEsol": 31.2, "LDA": 31.3}, "polarisation_gained_in_each_field_uC_per_cm2": {"r²SCAN+rVV10": [2.61, 2.61], "PBEsol": [2.67, 2.67], "LDA": [2.69, 2.69]}, "energy_stored_in_each_field_J_per_cm3": {"r²SCAN+rVV10": [1.3, 1.3], "PBEsol": [1.34, 1.34], "LDA": [1.34, 1.34]}}, "soft_mode_along_a_b_c_per_cm": {"r²SCAN+rVV10": [234, 209, 86], "PBEsol": [222, 211, 112], "LDA": [227, 222, 56]}, "its_share_of_the_ions'_permittivity": {"r²SCAN+rVV10": [0.59, 0.1, 0.81], "PBEsol": [0.53, 0.45, 0.53], "LDA": [0.58, 0.64, 0.93]}, "the_cell's_lowest_and_highest_optical_vibration_per_cm": {"PBEsol": [75, 788]}, "gap_eV": {"r²SCAN+rVV10": 2.37, "PBEsol": 2.07, "LDA": 1.92, "HSE06": 3.6, "dielectric-dependent hybrid": 3.46}, "dielectric-dependent_hybrid's_share_of_exact_exchange": 0.158, "space_group": {"r²SCAN+rVV10": "Pnn2, with a polar distortion", "PBEsol": "Pnn2, with a polar distortion", "LDA": "Pnn2, with a polar distortion"}, "a_b_c_A": {"r²SCAN+rVV10": [4.648, 4.644, 3.035], "PBEsol": [4.664, 4.659, 3.035], "LDA": [4.621, 4.616, 3.006]}, "angles_deg": {"r²SCAN+rVV10": [90.0, 90.0, 90.0], "PBEsol": [90.0, 90.0, 90.0], "LDA": [90.0, 90.0, 90.0]}, "volume_per_formula_unit_A3": {"r²SCAN+rVV10": 32.76, "PBEsol": 32.98, "LDA": 32.06}, "mean_polar_shift_of_Ti_along_a_b_c_A": {"r²SCAN+rVV10": [0.0, 0.0, 0.08], "PBEsol": [0.0, 0.0, 0.122], "LDA": [0.0, 0.0, 0.05]}, "polarisation_of_the_ions'_shifts_by_formal_charges_uC_per_cm2": {"r²SCAN+rVV10": 10.5, "PBEsol": 16.0, "LDA": 6.6}, "what_explains_them_in_r²SCAN+rVV10": {"by_element": {"Ti": {"mean_bond_A": 1.96, "shortest_bond_A": 1.904, "coordination": 5.9, "largest_shift_A": 0.09, "mean_PBEsol_born_charge_along_a_b_c_e": [5.25, 5.69, 7.36]}, "Sn": {"mean_bond_A": 2.044, "shortest_bond_A": 2.03, "coordination": 6.0, "largest_shift_A": 0.0, "mean_PBEsol_born_charge_along_a_b_c_e": [5.52, 4.98, 4.35]}, "O": {"largest_shift_A": 0.07, "mean_PBEsol_born_charge_along_a_b_c_e": [-2.67, -2.73, -3.18]}}, "framework's_bonds": {"ideal": 72, "lost": 0, "new": 0}, "valence_edge": {"over_the_mean_potential_at_the_oxygen_cores_eV": 122.71, "elements'_shares": {"O": 0.99}}, "conduction_edge": {"over_the_mean_potential_at_the_oxygen_cores_eV": 125.08, "elements'_shares": {"Ti": 0.85, "O": 0.09, "Sn": 0.06}}}, "changes": {"from": "rutile TiO₂, stress-free", "1000 over the mean static permittivity": {"r²SCAN+rVV10": 8.1, "PBEsol": 16.8, "LDA": 0.8, "methods_agree_on_the_sign": "yes"}, "the gap, in eV": {"r²SCAN+rVV10": 0.16, "PBEsol": 0.2, "LDA": 0.08, "HSE06": 0.2, "dielectric-dependent hybrid": 0.46, "methods_agree_on_the_sign": "yes"}}, "r²SCAN+rVV10_structure": {"cell_A": [[0.0, 4.644, 0.0], [0.0, 0.0, 6.07], [13.944, 0.0, 0.0]], "fractional_positions": {"Ti": "0.9981 0.0103 0.0030; 0.4981 0.2603 0.1636; 0.9981 0.5103 0.0030; 0.4981 0.7603 0.1636; 0.5019 0.2603 0.5030; 0.5019 0.7603 0.5030; 0.0019 0.0103 0.6636; 0.0019 0.5103 0.6636", "Sn": "0.0000 0.9972 0.3333; 0.0000 0.4972 0.3333; 0.5000 0.2472 0.8333; 0.5000 0.7472 0.8333", "O": "0.3025 0.9970 0.1009; 0.6859 0.9972 0.2277; 0.8025 0.2470 0.0657; 0.2035 0.2470 0.2642; 0.3025 0.4970 0.1009; 0.6859 0.4972 0.2277; 0.8025 0.7470 0.0657; 0.2035 0.7470 0.2642; 0.3141 0.9972 0.4390; 0.6975 0.9970 0.5657; 0.7965 0.2470 0.4024; 0.1975 0.2470 0.6009; 0.3141 0.4972 0.4390; 0.6975 0.4970 0.5657; 0.7965 0.7470 0.4024; 0.1975 0.7470 0.6009; 0.2965 0.9970 0.7642; 0.7035 0.9970 0.9024; 0.8141 0.2472 0.7277; 0.1859 0.2472 0.9390; 0.2965 0.4970 0.7642; 0.7035 0.4970 0.9024; 0.8141 0.7472 0.7277; 0.1859 0.7472 0.9390"}}, "notes_on_the_results": {"doubts": ["The functionals differ more than twofold on the polarisation of its ions' shifts, so their static permittivities are for different states.", "In r²SCAN+rVV10, PBEsol and the LDA the cell is polar, so its permittivity may be a frozen ferroelectric's, and far from that at room temperature."]}, "run_times": ["a search with the learned potential PET-MAD, 3 runs (24 to 36 atoms): 56 to 157 s each on 16 vCPUs (AMD EPYC).", "PBEsol relaxation in VASP, 4 runs (36 atoms): 535 to 1,119 s each on 32 vCPUs (AMD EPYC).", "PBEsol forces on displaced atoms in VASP, 4 runs (36 atoms): 1,327 to 2,465 s each on 32 vCPUs (AMD EPYC, Intel Xeon).", "r²SCAN+rVV10 relaxation in VASP, 2 runs (36 atoms): 1,197 to 2,378 s each on 32 vCPUs (Intel Xeon).", "PBEsol permittivity and Born charges by perturbation theory in VASP, 2 runs (36 atoms): 3,382 to 3,459 s each on 32 vCPUs (AMD EPYC).", "r²SCAN+rVV10 forces on displaced atoms in VASP, 6 runs (36 atoms): 1,105 to 3,195 s each on 32 vCPUs (AMD EPYC, Intel Xeon).", "r²SCAN+rVV10 relaxation under constant forces in VASP (36 atoms): 2,093 s on 32 vCPUs (AMD EPYC).", "r²SCAN+rVV10 levels on a fine mesh in VASP (36 atoms): 536 s on 32 vCPUs (AMD EPYC).", "PBEsol relaxation under constant forces in VASP (36 atoms): 574 s on 32 vCPUs (AMD EPYC).", "PBEsol levels on a fine mesh in VASP, 2 runs (36 atoms): 335 to 348 s each on 32 vCPUs (AMD EPYC).", "LDA relaxation in VASP, 2 runs (36 atoms): 693 to 1,336 s each on 32 vCPUs (AMD EPYC).", "LDA forces on displaced atoms in VASP, 3 runs (36 atoms): 1,398 to 2,044 s each on 32 vCPUs (AMD EPYC).", "LDA permittivity and Born charges by perturbation theory in VASP (36 atoms): 3,046 s on 32 vCPUs (AMD EPYC).", "LDA relaxation under constant forces in VASP (36 atoms): 735 s on 32 vCPUs (Intel Xeon).", "LDA levels on a fine mesh in VASP (36 atoms): 396 s on 32 vCPUs (AMD EPYC).", "HSE06 single point in VASP, 3 runs (24 to 36 atoms): 648 to 1,725 s each on 32 vCPUs (AMD EPYC, Intel Xeon).", "dielectric-dependent hybrid single point in VASP (36 atoms): 1,788 s on 32 vCPUs (AMD EPYC).", "PBEsol relaxation in VASP, 6 runs (24 atoms): 154 to 585 s each on 16 vCPUs (AMD EPYC, Intel Xeon).", "PBEsol forces on displaced atoms in VASP, 9 runs (24 atoms): 512 to 931 s each on 16 vCPUs (AMD EPYC, Intel Xeon).", "r²SCAN+rVV10 relaxation in VASP, 3 runs (24 atoms): 811 to 1,492 s each on 16 vCPUs (AMD EPYC).", "PBEsol permittivity and Born charges by perturbation theory in VASP, 2 runs (24 atoms): 1,226 to 1,533 s each on 16 vCPUs (AMD EPYC).", "r²SCAN+rVV10 forces on displaced atoms in VASP, 4 runs (24 atoms): 730 to 854 s each on 16 vCPUs (Intel Xeon).", "LDA relaxation in VASP, 2 runs (24 atoms): 320 to 877 s each on 16 vCPUs (AMD EPYC).", "LDA forces on displaced atoms in VASP, 2 runs (24 atoms): 286 to 532 s each on 16 vCPUs (AMD EPYC, Intel Xeon).", "PBEsol levels on a fine mesh in VASP, 2 runs (24 atoms): 229 to 295 s each on 16 vCPUs (AMD EPYC, Intel Xeon)."]}